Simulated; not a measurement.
{"formula": "ZnTa2O6", "space_group": "P4_2/mnm", "property": "orbital make-up of the electronic states", "method": {"name": "r²SCAN, with Löwdin's projections of the states", "program": "our DFT code", "known_error": "In our tests on 61 crystals, our DFT code and VASP agreed within 0.05 eV on a centre and 1 point on a share nine times in ten, but another choice of orbitals often changes a share by 10 to 60% of itself, and typically moves a centre by 0.1 eV, or by 0.3 for an early metal's d and 0.7 for a metal's p."}, "notes": ["Our DFT code projects the states on free atoms' orbitals, made orthogonal by Löwdin's method, and our own script averages over energy, so counts and shares are approximate.", "A shell's centre is the mean energy of the middle 80% of its filled states, over all its element's atoms, and its marks are the means around their 10% and 90% points. Its count includes its share of the bonds, so a formally empty shell has one too.", "What a shell has below the lowest energy that is counted, as in the 2s bands of N, O and F, is left out, so its count can be short.", "In our tests against measurement (in arXiv:1505.05245 and arXiv:2007.11150), r²SCAN put the d states of Zn and Cd 1.6 to 3.2 eV too high.", "Energies are from the valence-band top, and states are counted down to −12 eV, or −17 for Zn 3d. A shell may have gaps between its marks, so its centre is a mean and needn't be a level. Weight in a distant band can pull a mark far out, and the centre too.", "The shares of the highest filled and the lowest empty state are means over any states that are degenerate with them. Those within 0.3 eV can differ, since a flatter band nearby can outweigh that state.", "The rest of the states lies in shells that aren't named, such as most elements' outer s, or in no orbital, as between the atoms. Most metals' empty p shells aren't projected on, so their neighbours' counts and shares take in part of that weight.", "These states are calculated without spin–orbit coupling, which would split Ta 5d.", "The remaining notes are on the crystal's structure and ground state.", "In a wide-gap oxide of Ti, V, Nb, Ta, Mo or W, the gap in r²SCAN is typically 0 to 15% below the measured edge of absorption, by our tests."], "structure": {"cell": {"a": 4.739, "c": 9.189}, "sites": [["Zn", "2a", 0, 0, 0], ["Ta", "4e", 0, 0, 0.332], ["O", "4f", 0.3109, 0.3109, 0], ["O", "8j", 0.2957, 0.2957, 0.323]], "relaxed_in": "r²SCAN", "starting_structure": "a calculated one from the Materials Cloud three-dimensional crystals database, as copied in the data set Massive Atomic Diversity"}, "values": {"filled_shells": {"Zn 3d": {"electrons_per_atom": 9.9, "centre_eV": -4.25, "lower_mark_eV": -5.2, "upper_mark_eV": -2.1}, "Ta 5d": {"electrons_per_atom": 2.3, "centre_eV": -4.06, "lower_mark_eV": -5.7, "upper_mark_eV": -1.8}, "O 2p": {"electrons_per_atom": 5.0, "centre_eV": -2.73, "lower_mark_eV": -5.3, "upper_mark_eV": -0.7}}, "shares_within_0.3_eV_of_the_valence_band_top_percent": {"O 2p": 95, "Zn 3d": 3, "Ta 5d": 1, "the rest": 1}, "shares_within_0.3_eV_of_the_conduction_band_bottom_percent": {"Ta 5d": 85, "O 2p": 10, "the rest": 5}, "shares_of_the_highest_filled_state_percent": {"O 2p": 99}, "shares_of_the_lowest_empty_state_percent": {"Ta 5d": 67, "O 2p": 9, "Zn 3d": 1, "the rest": 24}}, "ground_state": {"method": "r²SCAN", "program": "our DFT code", "energy_above_hull_meV_per_atom": 7, "magnetic_order": "none"}, "notes_on_the_results": {"notes": ["The remaining notes are on the crystal's structure and ground state.", "The crystal lies 7 meV per atom above another structure of this formula, a measured one (COD 2002311) in space group Pbcn."]}, "run_times": {"this_property": ["Our DFT code, r²SCAN single point with density of states (18 atoms, 108 k-points, 864-point k-mesh for the density of states): 14 s on 16 vCPUs (AMD EPYC)."]}}